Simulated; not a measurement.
{"formula": "Gd3Zn11", "space_group": "Immm", "property": "surface energy and work function", "of": {"face": "(0 1 1)", "terminations": ["Zn, with Zn at 0.58 Å and Zn at 1.34 Å beneath it as cut", "Zn, with Zn at 0.76 Å and GdZn at 0.90 Å beneath it as cut"]}, "method": {"name": "r²SCAN on a slab", "program": "dft", "known_error": "In our r²SCAN tests on four faces of Fe and Ni, work functions were 0.25 to 1.0 eV too low, and Fe's mean surface energy matched measurement; other magnets' are untested."}, "notes": ["The slab was started in the crystal's magnetic order, and no other was tried at the face.", "The surface stress is rough: in our test on one face of a metal, it went from 0.8 to 1.9 N/m with the mesh and the thickness.", "The moments are sizes, for each element's outermost atoms, however deep those lie. Each is within a sphere whose radius is about 0.4 of its atom's shortest bond, so a change in that bond at the face changes the value by that alone.", "The cut breaks 29.4 Gd–Zn (3.03 to 3.43 Å) and 20.6 Zn–Zn (2.61 to 3.26 Å) bonds per nm², for the two new faces together.", "The slab's two sides differ, so its energy and stress are their means, and any pair of numbers is in the order of the terminations.", "The slab is bare and stoichiometric. A learned potential (PET-OMat, with Tb for Gd) chose its cut and starting positions, from which r²SCAN relaxed it, with its middle held. A reconstruction may have been missed, and no other thickness was tried.", "The remaining notes are on the crystal's structure and ground state.", "r²SCAN can choose the wrong magnetic order in a metal."], "values": {"mean_surface_energy_J_per_m2": 1.23, "work_function_eV": [4.08, 3.67], "mean_tensile_surface_stress_averaged_over_directions_N_per_m": 0.5, "outer_atoms_move_out_from_slab_middle_A": [{"Zn": -0.35}, {"Zn": -0.29}], "moment_within_spheres_of_topmost_atoms_μB": [{"Gd": 7.2}, {"Gd": 7.25}], "their_moment_within_spheres_in_the_crystal_μB": [{"Gd": 7.15}, {"Gd": 7.15}]}, "structure": {"cell": {"a": 4.35, "b": 8.845, "c": 12.878}, "sites": [["Gd", "2a", 0, 0, 0], ["Gd", "4i", 0, 0, 0.2945], ["Zn", "2d", 0.5, 0, 0.5], ["Zn", "4h", 0, 0.1843, 0.5], ["Zn", "8l", 0, 0.2829, 0.1376], ["Zn", "8l", 0, 0.359, 0.3416]], "relaxed_in": "r²SCAN", "starting_structure": "a measured one from the Crystallography Open Database", "slab": {"atoms": 28, "thickness_A": 14.6, "surface_cell": {"a": 4.35, "b": 8.11, "gamma": 74.4}}}, "ground_state": {"method": "r²SCAN", "program": "dft", "energy_above_hull_meV_per_atom": 0, "magnetic_order": "ferromagnetic"}, "notes_on_the_results": {"notes": ["Another cut of this face gives 1.23 J/m²."]}, "run_times": {"this_property": ["The learned potential PET-OMat, first guess at the structure, which DFT may not use (14 atoms): 8 s on 4 vCPUs (AMD EPYC).", "The learned potential PET-OMat, screening and relaxations of candidate slabs, 4 runs (at most 96 atoms): from 50 s (1 face) to 5.5 min (13 faces) on 16 vCPUs (AMD EPYC), summing to 9.2 min.", "r²SCAN relaxation in a fixed cell, 4 runs (spin-polarised, cell with vacuum): from 36 s (28 atoms, 45 k-points, 4 steps) to 7.2 min (56 atoms, 25 k-points, 6 steps) on 16 vCPUs, summing to 14 min.", "r²SCAN single point, 8 runs (spin-polarised): from 52 s (28 atoms, 91 k-points, cell with vacuum) to 4.4 min (56 atoms, 49 k-points, cell with vacuum) on 16 vCPUs, summing to 22 min.", "Together these used 12 vCPU-hours.", "These runs were for 4 cuts of its faces together."]}}